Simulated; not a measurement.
{"formula": "Na4Rh3VS8", "space_group": "R-3m", "property": "electric field gradients and quadrupole couplings", "method": {"name": "r²SCAN", "program": "dft", "known_error": "In our tests on 74 crystals, none a known magnet or with a U, 83 quadrupole couplings lay typically 10% from the measured ones, but small ones can be far off, and in four salts with nearly degenerate d orbitals Fe's Mössbauer splittings were mostly 1.6 to 3 times too large."}, "notes": ["The gradients are for atoms at rest. Vzz is the tensor's principal value of largest size. A coupling is the size of eQVzz/h, for the isotope's tabulated quadrupole moment Q (Stone, IAEA, INDC(NDS)-0833, 2021). A site's number counts its element's sites in the structure's order.", "The remaining notes are on the crystal's structure and ground state.", "r²SCAN can choose the wrong magnetic order, or give one to a crystal that really has none."], "caution": "The crystal's structure or ground state is in some doubt; see the notes after the results.", "structure": {"cell": {"a": 7.204, "c": 18.997}, "sites": [["Na", "3a", 0, 0, 0], ["Na", "9e", 0.5, 0, 0], ["Rh", "9d", 0.5, 0, 0.5], ["V", "3b", 0, 0, 0.5], ["S", "6c", 0, 0, 0.2294], ["S", "18h", 0.1641, 0.8359, 0.1007]], "relaxed_in": "r²SCAN", "starting_structure": "a calculated one from the Alexandria database"}, "values": {"sites": {"Na1": {"Vzz_1e21_V_per_m2": -0.44, "asymmetry": 0.04, "Vzz_axis": "along c", "isotope": "23Na", "quadrupole_coupling_size_MHz": 1.11, "highest_NQR_line_MHz": 0.557}, "Na2": {"Vzz_1e21_V_per_m2": -0.26, "asymmetry": 0.73, "isotope": "23Na", "quadrupole_coupling_size_MHz": 0.647, "highest_NQR_line_MHz": 0.351}, "Rh": {"Vzz_1e21_V_per_m2": 1.84, "asymmetry": 0.19}, "V": {"Vzz_1e21_V_per_m2": 8.76, "asymmetry": 0.2, "isotope": "51V", "quadrupole_coupling_size_MHz": 11.0, "highest_NQR_line_MHz": 2.35}, "S1": {"Vzz_1e21_V_per_m2": -3.36, "asymmetry": 0.02, "isotope": "33S", "quadrupole_coupling_size_MHz": 5.64, "highest_NQR_line_MHz": 2.82}, "S2": {"Vzz_1e21_V_per_m2": -7.62, "asymmetry": 0.27, "isotope": "33S", "quadrupole_coupling_size_MHz": 12.8, "highest_NQR_line_MHz": 6.47}}}, "ground_state": {"method": "r²SCAN", "program": "dft", "energy_above_hull_meV_per_atom": 21, "magnetic_order": "antiferromagnetic"}, "notes_on_the_results": {"notes": ["The gradients are those of the magnetic state, whose order, uneven filling of the orbitals or slight distortion can give a site a gradient or an asymmetry that the structure's symmetry forbids. Where it makes a site's atoms differ, the largest is given. Vzz runs from +1.63 to +1.84 at Rh. An NQR line leaves out the hyperfine field of that order, which would split it.", "The remaining notes are on the crystal's structure and ground state.", "Without a U, the gap in r²SCAN of a compound with moments on an open d shell can be several times too narrow."]}, "run_times": {"this_property": ["r²SCAN single point with electric field gradients, 2 runs (32 atoms, 100 k-points, spin-polarised): 54 to 85 s each on 16 vCPUs."]}}